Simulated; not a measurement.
{"formula": "SrAg2GeSeS3", "space_group": "P1", "property": "infrared spectrum", "method": {"name": "r²SCAN, from the harmonic vibrations at Γ and the Born charges", "program": "dft", "known_error": "In our tests of r²SCAN on 200 measured infrared and Raman lines of 41 crystals, half of the frequencies were within 1.6% and nine in ten within 7%, soft ones worst, but no intensity was compared with a measurement."}, "notes": ["By symmetry, the optical modes are 21A, seen in both Raman and infrared spectra.", "Only a few kinds of bond are examined in naming a mode's motion, so it may also stretch others.", "The lines are at their harmonic, transverse frequencies. Stability away from Γ wasn't calculated. Intensities are areas, averaged over directions and for a mole of the formula as it's written. A relative one has the largest as 100. Only the main shares of the kinetic energy are given.", "The remaining notes are on the crystal's structure and ground state.", "r²SCAN puts Cu's and Ag's filled d levels too high, so such a compound's gap is typically 0.6 to 1.1 eV too narrow, and can close."], "caution": "Some of these results are doubtful; see the notes after them.", "structure": {"cell": {"a": 6.221, "b": 6.255, "c": 6.255, "alpha": 111.7, "beta": 113.12, "gamma": 103.1}, "sites": [["Ag", "1a", 0, 0, 0], ["Ag", "1a", 0.4048, 0.375, -0.0014], ["Sr", "1a", 0.205, 0.6921, 0.4932], ["Ge", "1a", 0.718, 0.2068, 0.5087], ["Se", "1a", 0.354, 0.8391, 0.1128], ["S", "1a", 0.0684, 0.1817, 0.5084], ["S", "1a", 0.6867, 0.5501, 0.4977], ["S", "1a", 0.7314, 0.22, 0.8741]], "relaxed_in": "r²SCAN", "starting_structure": "a calculated one from the Open Quantum Materials Database"}, "values": {"infrared_active_lines": 21, "strongest_line_cm-1": 385, "its_intensity_km_per_mol": 321, "total_intensity_km_per_mol": 1878, "highest_polar_longitudinal_frequency_cm-1": 403, "lines": [{"frequency_cm-1": 46, "symmetry": "A", "relative_intensity": 3, "raman_active": true, "kinetic_energy": "Ag 56%, Se 18%, Sr 16%"}, {"frequency_cm-1": 51, "symmetry": "A", "relative_intensity": 4, "raman_active": true, "kinetic_energy": "Ag 60%"}, {"frequency_cm-1": 54, "symmetry": "A", "relative_intensity": 1, "raman_active": true, "kinetic_energy": "Sr 47%, Ag 38%"}, {"frequency_cm-1": 57, "symmetry": "A", "relative_intensity": 1, "raman_active": true, "kinetic_energy": "Ag 94%"}, {"frequency_cm-1": 62, "symmetry": "A", "relative_intensity": 8, "raman_active": true, "kinetic_energy": "Ag 60%, Sr 22%"}, {"frequency_cm-1": 77, "symmetry": "A", "relative_intensity": 50, "raman_active": true, "kinetic_energy": "Sr 52%"}, {"frequency_cm-1": 91, "symmetry": "A", "relative_intensity": 0, "raman_active": true, "kinetic_energy": "Ag 72%"}, {"frequency_cm-1": 105, "symmetry": "A", "relative_intensity": 29, "raman_active": true, "kinetic_energy": "S 39%, Sr 21%, Se 17%"}, {"frequency_cm-1": 120, "symmetry": "A", "relative_intensity": 39, "raman_active": true, "kinetic_energy": "Sr 62%, Se 19%"}, {"frequency_cm-1": 136, "symmetry": "A", "relative_intensity": 6, "raman_active": true, "kinetic_energy": "S 36%, Se 29%, Ge 18%"}, {"frequency_cm-1": 153, "symmetry": "A", "relative_intensity": 5, "raman_active": true, "kinetic_energy": "S 70%, Se 22%"}, {"frequency_cm-1": 161, "symmetry": "A", "relative_intensity": 8, "raman_active": true, "kinetic_energy": "S 54%, Ge 27%, Ag 16%"}, {"frequency_cm-1": 172, "symmetry": "A", "relative_intensity": 6, "raman_active": true, "kinetic_energy": "Se 58%, S 22%, Ag 18%"}, {"frequency_cm-1": 193, "symmetry": "A", "relative_intensity": 48, "raman_active": true, "kinetic_energy": "S 71%, Ge 19%"}, {"frequency_cm-1": 222, "symmetry": "A", "relative_intensity": 8, "raman_active": true, "kinetic_energy": "S 98%"}, {"frequency_cm-1": 251, "symmetry": "A", "relative_intensity": 83, "raman_active": true, "kinetic_energy": "S 74%"}, {"frequency_cm-1": 262, "symmetry": "A", "relative_intensity": 17, "raman_active": true, "kinetic_energy": "Se 49%, Ge 37%", "motion": "stretches Ge–Se"}, {"frequency_cm-1": 263, "symmetry": "A", "relative_intensity": 43, "raman_active": true, "kinetic_energy": "S 80%"}, {"frequency_cm-1": 361, "symmetry": "A", "relative_intensity": 36, "raman_active": true, "kinetic_energy": "S 87%", "motion": "stretches Ge–S"}, {"frequency_cm-1": 379, "symmetry": "A", "relative_intensity": 93, "raman_active": true, "kinetic_energy": "S 71%, Ge 29%", "motion": "stretches Ge–S"}, {"frequency_cm-1": 385, "symmetry": "A", "relative_intensity": 100, "raman_active": true, "kinetic_energy": "S 70%, Ge 30%", "motion": "stretches Ge–S"}]}, "ground_state": {"method": "r²SCAN", "program": "dft", "energy_above_hull_meV_per_atom": 5, "magnetic_order": "none"}, "notes_on_the_results": {"notes": ["The second strongest line, at 379 cm⁻¹, is 93% as strong as the strongest, so a small error could make them change places.", "The Born charges, as means over directions and each element's atoms, are 1.07 for Ag, 2.72 for Sr, 2.80 for Ge, −1.75 for Se and −1.97 for S. A line's dipole needn't follow from the mean Born charges, since their principal values run from 0.53 to 1.46 for Ag, from −2.24 to −1.32 for Se and from −2.62 to −1.40 for S."]}, "run_times": {"this_property": ["r²SCAN DFPT Γ-point phonons, permittivity and Born charges with their ground state (8 atoms, 5×5×5 k-mesh, 7×7×7 k-mesh for the density and further k-points of its own for the field's response): 4.5 min on 16 vCPUs (Intel Xeon)."]}}